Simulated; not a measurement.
{"formula": "Y2Te4O11", "space_group": "C2/c", "property": "orbital make-up of the electronic states", "method": {"name": "r²SCAN, with Löwdin's projections of the states", "program": "our DFT code", "known_error": "In our tests on 61 crystals, our DFT code and VASP agreed within 0.05 eV on a centre and 1 point on a share nine times in ten, but another choice of orbitals often changes a share by 10 to 60% of itself, and typically moves a centre by 0.1 eV, or by 0.3 for an early metal's d and 0.7 for a metal's p."}, "notes": ["Our DFT code projects the states on free atoms' orbitals, made orthogonal by Löwdin's method, and our own script averages over energy, so counts and shares are approximate.", "A shell's centre is the mean energy of the middle 80% of its filled states, over all its element's atoms, and its marks are the means around their 10% and 90% points. Its count includes its share of the bonds, so a formally empty shell has one too.", "What a shell has below the lowest energy that is counted, as in the 2s bands of N, O and F, is left out, so its count can be short.", "Energies are from the valence-band top, and states are counted down to −12 eV, or −17 for Te 5s. A shell may have gaps between its marks, so its centre is a mean and needn't be a level. Weight in a distant band can pull a mark far out, and the centre too.", "The shares of the highest filled and the lowest empty state are means over any states that are degenerate with them. Those within 0.3 eV can differ, since a flatter band nearby can outweigh that state.", "The rest of the states lies in shells that aren't named, such as most elements' outer s, or in no orbital, as between the atoms. Most metals' empty p shells aren't projected on, so their neighbours' counts and shares take in part of that weight.", "The d shell of Y is wide enough to take in part of the neighbours' states, so its weight in the filled states can be too high.", "These states are calculated without spin–orbit coupling, which would split Te 5p.", "The remaining notes are on the crystal's structure and ground state.", "The gap in r²SCAN is typically 20 to 30% too narrow, by our tests."], "values": {"filled_shells": {"Y 4d": {"electrons_per_atom": 1.1, "centre_eV": -3.29, "lower_mark_eV": -6.0, "upper_mark_eV": -1.3}, "Te 5s": {"electrons_per_atom": 1.3, "centre_eV": -8.07, "lower_mark_eV": -10.5, "upper_mark_eV": -0.7}, "Te 5p": {"electrons_per_atom": 1.9, "centre_eV": -4.28, "lower_mark_eV": -6.2, "upper_mark_eV": -1.2}, "O 2p": {"electrons_per_atom": 5.0, "centre_eV": -2.62, "lower_mark_eV": -5.7, "upper_mark_eV": -0.8}}, "shares_within_0.3_eV_of_the_valence_band_top_percent": {"O 2p": 71, "Te 5s": 14, "Te 5p": 11, "Y 4d": 2, "the rest": 3}, "shares_within_0.3_eV_of_the_conduction_band_bottom_percent": {"Te 5p": 50, "O 2p": 21, "Y 4d": 8, "Te 5s": 4, "the rest": 16}, "shares_of_the_highest_filled_state_percent": {"O 2p": 74, "Te 5s": 14, "Te 5p": 10, "the rest": 2}, "shares_of_the_lowest_empty_state_percent": {"Te 5p": 48, "O 2p": 20, "Y 4d": 9, "Te 5s": 7, "the rest": 15}}, "structure": {"cell": {"a": 12.41, "b": 5.129, "c": 16.137, "beta": 105.62}, "sites": [["Y", "8f", 0.1188, 0.2487, 0.0367], ["Te", "8f", 0.121, 0.2206, 0.6985], ["Te", "8f", 0.1287, 0.2194, 0.3744], ["O", "4e", 0, 0.652, 0.25], ["O", "8f", 0.0242, 0.0813, 0.5959], ["O", "8f", 0.0707, 0.3906, 0.4553], ["O", "8f", 0.1464, 0.4444, 0.1671], ["O", "8f", 0.2075, 0.0448, 0.9465], ["O", "8f", 0.2468, 0.0642, 0.6263]], "relaxed_in": "r²SCAN", "starting_structure": "a calculated one from the Materials Project"}, "ground_state": {"method": "r²SCAN", "program": "our DFT code", "energy_above_hull_meV_per_atom": 0, "magnetic_order": "none"}, "run_times": {"this_property": ["Our DFT code, r²SCAN single point with density of states (34 atoms, 6×6×6 k-mesh, 12×12×12 k-mesh for the density of states): 5.1 min on 16 vCPUs (AMD EPYC)."]}}